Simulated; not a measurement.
{"formula": "Ba3MgPt2O9", "space_group": "P-3m1", "property": "magnetocrystalline anisotropy and orbital moments", "method": {"name": "r²SCAN with spin–orbit coupling, by second variation with a local stand-in for r²SCAN's exchange–correlation kernel in the spins' response", "program": "dft", "known_error": "On 20 ferromagnetic metals in our tests, given their measured structures and orders, it had the measured easy direction for 15 and the anisotropy constant within a factor of two for 10, but another order can reverse its sign."}, "notes": ["These values belong to the calculated collinear order, which may well not be the real one, and another order would have others.", "The finest k-mesh has 1,944 points, with 116 empty bands and a smearing of 0.1 eV.", "An element's sites are numbered as they come in the structure.", "The remaining notes are on the crystal's structure and ground state.", "Without a U, r²SCAN can turn an insulating oxide or halide with moments into a metal.", "r²SCAN can give a metal moments that are too large, or that the real one lacks, and can choose the wrong order."], "caution": "The crystal's structure or ground state is in some doubt; see the notes after the results.", "structure": {"cell": {"a": 5.725, "c": 7.015}, "sites": [["Ba", "1a", 0, 0, 0], ["Ba", "2d", "1/3", "2/3", 0.334], ["Mg", "1b", 0, 0, 0.5], ["Pt", "2d", "1/3", "2/3", 0.83], ["O", "3e", 0.5, 0, 0], ["O", "6i", 0.1719, 0.8281, 0.6722]], "relaxed_in": "r²SCAN", "starting_structure": "a calculated one from the Alexandria database"}, "values": {"anisotropy_constant_MJ_per_m3": null}, "ground_state": {"method": "r²SCAN", "program": "dft", "energy_above_hull_meV_per_atom": 51, "magnetic_order": "ferromagnetic"}, "notes_on_the_results": {"notes": ["None of the figures below is given as a value, since it is an oxide or a halide that comes out as a metal, which is often false and then spoils the anisotropy.", "Spin–orbit coupling is added to the collinear state by second variation. In r²SCAN the spin moments within atomic spheres are Pt 0.31, O1 0.14, O2 0.11 μB. The net spin moment gives μ₀M = 0.12 T.", "The spins come out lying in the plane at right angles to c. Along c they cost 1.16 meV per magnetic atom more, so K = −1.87 MJ/m³, to within about 0.20 from the k-points and their smearing.", "Orbital moments within atomic spheres, in second variation, with the spins along c and then along a, and positive where parallel to the atom's spin: Ba1 −0.004 and −0.005; Pt 0.100 and 0.127; O1 0.026 and 0.025; O2 0.014 and 0.018 μB.", "The remaining notes are on the crystal's structure and ground state.", "The crystal lies 51 meV per atom above another structure of this formula, one built by analogy with a form of Ba₃MgIr₂O₉, in space group P6_3/mmc.", "The Pt ions lie on a symmetry axis and, by a rough count from the net moment, may have their d level partly filled. Uniform strains that split it led to no clearly lower state, but no run started from a Jahn–Teller distortion that alternates from ion to ion. So r²SCAN could have missed a gap that needs such a distortion, or an order of the orbitals or charges.", "The ground state's Fermi level lies about 0.3 eV below a gap of about 0.5 eV, with 2 holes between them for every 15 atoms.", "The moments vanish in a run with spin–orbit coupling, so the magnetic order that is given may exist only without it."]}, "run_times": {"this_property": ["r²SCAN single point with force-theorem magnetic anisotropy, 2 runs (15 atoms, 243 k-points, spin-polarised): 40 s and 77 s (1,944-point k-mesh for the non-self-consistent bands) on 16 vCPUs (AMD EPYC).", "pymatgen, Ewald sums of magnetic dipoles: 1 s on 4 vCPUs (Intel Xeon).", "Together these used 31 vCPU-minutes."]}}